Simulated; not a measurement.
{"formula": "Sr4PdO6", "space_group": "R-3c", "property": "phonon spectrum", "method": {"name": "harmonic phonons by finite displacements in r²SCAN", "program": "The DFT code for the forces and phonopy 4.13 for the interpolation, with our own scripts for the force constants and sums", "known_error": "In our tests of r²SCAN on insulators without moments, the highest optical frequency at Γ, without any longitudinal shift, was typically 1.3% from the measured one (91 crystals) and the entropy at 298 K 1.2% (62), with nine in ten within about 6 and 4%, but one soft polar mode was 30% too low."}, "notes": ["The force constants are from frozen waves at 4 distinct wavevectors, on a superlattice that is at least 13 Å across.", "The LO–TO splitting is from Born charges and ε∞ found by perturbation theory with r²SCAN.", "The optical frequencies at Γ are without the shift of the longitudinal modes.", "The sums over the modes are given whether or not the crystal survives to each temperature, and leave out anharmonicity and thermal expansion.", "An instability between the calculated wavevectors could be missed, as could a weak one to a uniform strain.", "The Debye temperature is that of a Debye spectrum with the same mean frequency, and can lie far from the usual one, which rests on the sound waves.", "The dispersion's lines are in the reciprocal axes of the conventional cell, and run from Γ up to the wave that doubles the primitive cell. A point with * is interpolated, which is least sure for the lowest branches, and can make a real mode imaginary. At ζ = 0 the longitudinal modes have their shift for that direction.", "Wavevectors q are in the reciprocal axes of the conventional cell.", "The remaining notes are on the crystal's structure and ground state.", "In our tests on compounds of Rh, Ir, Pd, Pt or Au with oxygen or a halogen, the gap in r²SCAN was typically 30 to 50% narrower than HSE06's, which may itself be too wide."], "values": {"has_imaginary_modes": false, "highest_frequency_cm-1": 566, "optical_frequencies_at_gamma_cm-1": [81, 81, 105, 109, 109, 113, 113, 115, 129, 134, 135, 135, 154, 156, 156, 159, 159, 161, 169, 169, 183, 186, 186, 195, 195, 198, 224, 225, 234, 262, 262, 273, 293, 293, 310, 321, 321, 338, 338, 356, 356, 371, 371, 386, 387, 387, 396, 402, 402, 431, 445, 449, 449, 470, 482, 484, 484, 502, 502, 503, 503, 518, 533], "highest_longitudinal_frequency_at_gamma_cm-1": 566, "frequencies_at_zone_boundary_cm-1": {"q = (1/2, 0, 1/2)": [61, 61, 73, 73, 105, 105, 117, 117, 120, 120, 121, 121, 132, 132, 134, 134, 142, 142, 153, 153, 172, 172, 178, 178, 186, 186, 193, 193, 209, 209, 246, 246, 270, 270, 277, 277, 300, 300, 332, 332, 334, 334, 366, 366, 370, 370, 384, 384, 393, 393, 407, 407, 445, 445, 463, 463, 475, 475, 487, 487, 497, 497, 527, 527, 546, 546], "q = (0, 1/2, 1)": [70, 79, 94, 96, 97, 100, 100, 108, 110, 112, 123, 131, 134, 136, 138, 142, 142, 146, 152, 170, 170, 171, 173, 180, 182, 188, 196, 203, 206, 206, 215, 239, 253, 270, 275, 291, 305, 308, 319, 332, 347, 351, 354, 358, 378, 379, 380, 388, 389, 390, 411, 414, 437, 450, 454, 467, 469, 476, 483, 497, 500, 505, 521, 530, 542, 557], "q = (0, 0, 3/2)": [101, 101, 101, 101, 103, 103, 111, 111, 111, 111, 121, 121, 129, 129, 129, 129, 148, 148, 165, 165, 165, 165, 179, 179, 179, 179, 182, 182, 208, 208, 238, 238, 269, 269, 269, 269, 309, 309, 342, 342, 342, 342, 364, 364, 364, 364, 388, 388, 388, 388, 398, 398, 444, 444, 465, 465, 465, 465, 516, 516, 524, 524, 530, 530, 530, 530]}, "dispersion_cm-1": {"(ζ, 0, 0)": {"ζ = 0": [0, 0, 0, 81, 81, 105, 109, 112, 113, 113, 115, 129, 134, 135, 140, 154, 156, 159, 159, 160, 161, 169, 173, 183, 186, 195, 195, 198, 224, 225, 234, 241, 262, 262, 273, 293, 293, 310, 321, 325, 338, 343, 356, 356, 371, 371, 386, 387, 387, 396, 402, 402, 431, 445, 449, 470, 482, 484, 484, 488, 502, 502, 503, 518, 533, 566], "ζ = 3/4*": [78, 78, 83, 84, 104, 107, 107, 109, 111, 117, 120, 125, 127, 135, 139, 141, 143, 151, 158, 159, 172, 173, 175, 178, 179, 184, 193, 202, 207, 210, 220, 241, 255, 267, 276, 291, 298, 312, 328, 338, 339, 345, 361, 367, 367, 372, 383, 383, 390, 393, 410, 414, 441, 446, 455, 459, 467, 475, 488, 494, 515, 517, 521, 529, 536, 550], "ζ = 3/2": [70, 79, 94, 96, 97, 100, 100, 108, 110, 112, 123, 131, 134, 136, 138, 142, 142, 146, 152, 170, 170, 171, 173, 180, 182, 188, 196, 203, 206, 206, 215, 239, 253, 270, 275, 291, 305, 308, 319, 332, 347, 351, 354, 358, 378, 379, 380, 388, 389, 390, 411, 414, 437, 450, 454, 467, 469, 476, 483, 497, 500, 505, 521, 530, 542, 557]}, "(ζ, ζ, 0)": {"ζ = 0": [0, 0, 0, 81, 81, 105, 109, 112, 113, 113, 115, 129, 134, 135, 140, 154, 156, 159, 159, 160, 161, 169, 173, 183, 186, 195, 195, 198, 224, 225, 234, 241, 262, 262, 273, 293, 293, 310, 321, 325, 338, 343, 356, 356, 371, 371, 386, 387, 387, 396, 402, 402, 431, 445, 449, 470, 482, 484, 484, 488, 502, 502, 503, 518, 533, 566], "ζ = 1/3*": [60, 67, 76, 91, 99, 102, 109, 110, 113, 118, 122, 125, 129, 130, 137, 141, 146, 152, 153, 169, 172, 172, 173, 174, 181, 186, 201, 202, 207, 219, 221, 238, 255, 270, 272, 295, 303, 304, 322, 328, 344, 346, 354, 364, 375, 376, 379, 386, 389, 392, 405, 417, 447, 448, 451, 466, 471, 476, 481, 488, 500, 509, 520, 531, 536, 559], "ζ = 1/2": [70, 79, 94, 96, 97, 100, 100, 108, 110, 112, 123, 131, 134, 136, 138, 142, 142, 146, 152, 170, 170, 171, 173, 180, 182, 188, 196, 203, 206, 206, 215, 239, 253, 270, 275, 291, 305, 308, 319, 332, 347, 351, 354, 358, 378, 379, 380, 388, 389, 390, 411, 414, 437, 450, 454, 467, 469, 476, 483, 497, 500, 505, 521, 530, 542, 557]}, "(0, 0, ζ)": {"ζ = 0": [0, 0, 0, 81, 81, 105, 109, 109, 113, 113, 115, 130, 135, 135, 147, 154, 156, 156, 159, 159, 161, 169, 169, 183, 186, 186, 195, 195, 198, 224, 225, 262, 262, 273, 277, 293, 293, 310, 321, 321, 338, 338, 356, 356, 371, 371, 386, 387, 387, 402, 402, 405, 445, 449, 449, 470, 482, 484, 484, 502, 502, 503, 503, 518, 533, 560], "ζ = 3/4*": [63, 63, 93, 93, 96, 105, 105, 108, 114, 115, 115, 126, 126, 127, 142, 145, 155, 155, 163, 163, 164, 164, 176, 179, 179, 187, 194, 194, 196, 209, 240, 243, 261, 261, 285, 285, 291, 316, 331, 331, 344, 344, 361, 361, 372, 372, 381, 381, 399, 399, 409, 411, 440, 447, 449, 449, 476, 476, 480, 501, 501, 525, 526, 531, 531, 544], "ζ = 3/2": [101, 101, 101, 101, 103, 103, 111, 111, 111, 111, 121, 121, 129, 129, 129, 129, 148, 148, 165, 165, 165, 165, 179, 179, 179, 179, 182, 182, 208, 208, 238, 238, 269, 269, 269, 269, 309, 309, 342, 342, 342, 342, 364, 364, 364, 364, 388, 388, 388, 388, 398, 398, 444, 444, 465, 465, 465, 465, 516, 516, 524, 524, 530, 530, 530, 530]}}, "density_of_states": {"bin_width_cm-1": 40, "percent_of_modes": [0, 3, 12, 13, 13, 5, 6, 5, 7, 11, 4, 8, 6, 6, 0]}, "mean_frequency_cm-1": 280, "mean_frequency_by_element_cm-1": {"Sr": 146, "Pd": 253, "O": 373}, "debye_temperature_of_the_mean_frequency_K": 536, "widest_gap_cm-1": 14, "branch_groups": [{"branches": 52, "range_cm-1": [0, 417], "kinetic_energy_percent": {"Sr": 46, "O": 45}}, {"branches": 14, "range_cm-1": [431, 566], "kinetic_energy_percent": {"O": 90}}], "zero_point_energy_meV_per_atom": 52.0, "vibrational_free_energy_meV_per_atom": {"50 K": 52, "100 K": 50, "200 K": 38, "298 K": 18, "600 K": -83, "1000 K": -275}, "vibrational_entropy_J_per_K_mol_atoms": {"50 K": 1.6, "100 K": 6.3, "200 K": 15.9, "298 K": 23.7, "600 K": 39.5, "1000 K": 51.9}, "isochoric_heat_capacity_J_per_K_mol_atoms": {"50 K": 3.9, "100 K": 10.1, "200 K": 17.7, "298 K": 21.0, "600 K": 23.8, "1000 K": 24.5}, "isochoric_specific_heat_at_298_K_J_per_g_K": 0.417, "mean_on_site_force_constant_N_per_m": {"Sr": 129, "Pd": 529, "O": 143}, "rms_displacement_along_one_axis_at_298_K_Å": {"Sr": 0.079, "Pd": 0.058, "O": 0.084}, "rms_displacement_along_one_axis_at_0_K_Å": {"Sr": 0.039, "Pd": 0.03, "O": 0.058}, "rms_displacement_by_axis_at_298_K_Å": {"Sr": {"c": 0.077, "perpendicular to c": 0.08}, "Pd": {"c": 0.056, "perpendicular to c": 0.059}, "O": {"c": 0.08, "perpendicular to c": 0.086}}}, "structure": {"cell": {"a": 9.724, "c": 11.901}, "sites": [["Sr", "6a", 0, 0, 0.25], ["Sr", "18e", 0.3696, 0, 0.25], ["Pd", "6b", 0, 0, 0], ["O", "36f", 0.0271, 0.1848, 0.4004]], "relaxed_in": "r²SCAN", "starting_structure": "a calculated one from the Materials Project"}, "ground_state": {"method": "r²SCAN", "program": "dft", "energy_above_hull_meV_per_atom": 0, "magnetic_order": "none"}, "notes_on_the_results": {"notes": ["The zone's boundary is listed only where a wave doubles the cell. The softest mode there has 78% of its kinetic energy on Sr and 12% on O, and moves the atoms mostly perpendicular to c. Sr moves furthest."]}, "run_times": {"this_property": ["r²SCAN single point (22 atoms, 128 k-points): 35 s on 4 vCPUs (AMD EPYC).", "r²SCAN single point, 56 runs: from 26 s (22 atoms, 128 k-points) to 2.0 min (44 atoms, 64 k-points) on 16 vCPUs (AMD EPYC), summing to 50 min.", "r²SCAN DFPT permittivity and Born charges with their ground state (22 atoms, 54 k-points, further k-points of its own for the field's response): 17 s on 16 vCPUs (AMD EPYC).", "phonopy, phonon spectrum and thermal properties from given force constants (22 atoms): 5 s on 4 vCPUs (AMD EPYC).", "phonopy, phonon density of states from given force constants (22 atoms): 3 s on 4 vCPUs (AMD EPYC).", "phonopy, phonon dispersion from given force constants (22 atoms): 3 s on 4 vCPUs (AMD EPYC).", "Together these used 14 vCPU-hours."]}}